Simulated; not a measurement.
{"formula": "LaRu2SiC", "space_group": "Cmcm", "property": "electric field gradients and quadrupole couplings", "method": {"name": "r²SCAN", "program": "dft", "known_error": "In our tests on 74 crystals, 83 quadrupole couplings of various elements lay typically 10% from the measured ones, and within 25% four times in five, though small ones can be far off."}, "notes": ["The gradients are for atoms at rest. Vzz is the tensor's principal value of largest size. A coupling is the size of eQVzz/h, for the isotope's tabulated quadrupole moment Q (Stone, IAEA, INDC(NDS)-0833, 2021)."], "caution": "Some of these results are doubtful; see the notes after them.", "values": {"sites": {"La": {"Vzz_1e21_V_per_m2": -4.81, "asymmetry": 0.79, "Vzz_axis": "along a", "isotope": "139La", "quadrupole_coupling_size_MHz": 24.0, "highest_NQR_line_MHz": 4.79}, "Ru": {"Vzz_1e21_V_per_m2": -7.2, "asymmetry": 0.52, "isotope": "101Ru", "quadrupole_coupling_size_MHz": 80.1, "highest_NQR_line_MHz": 22.9}, "Si": {"Vzz_1e21_V_per_m2": 1.11, "asymmetry": 0.28}, "C": {"Vzz_1e21_V_per_m2": -2.75, "asymmetry": 0.21}}}, "structure": {"cell": {"a": 4.01, "b": 11.13, "c": 7.195}, "sites": [["La", "4c", 0, 0.4472, 0.25], ["Ru", "8f", 0, 0.1644, 0.0589], ["Si", "4c", 0, 0.7271, 0.25], ["C", "4a", 0, 0, 0]], "relaxed_in": "r²SCAN", "starting_structure": "a calculated one from the Alexandria database"}, "ground_state": {"method": "r²SCAN", "program": "dft", "energy_above_hull_meV_per_atom": 0, "magnetic_order": "none"}, "notes_on_the_results": {"notes": ["At Ru, Si and C, a coarser mesh of k-points may change the gradient by up to a quarter, or by 0.04 × 10²¹ V/m² where it is small."]}, "run_times": {"this_property": ["r²SCAN single point with electric field gradients, 2 runs (10 atoms): 13 s (1,152 k-points) and 22 s (2,400 k-points) on 16 vCPUs (AMD EPYC)."]}}